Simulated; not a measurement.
{"formula": "MgAu", "space_group": "Pm-3m", "property": "surface energy and work function", "of": {"face": "(1 1 1)", "termination": "half a plane of Au, with Mg at 0.94 Å beneath it as cut"}, "method": {"name": "r²SCAN on a slab", "program": "dft", "known_error": "In our r²SCAN tests, work functions were 0.2 eV too low on average and up to 0.7 (37 faces of 16 crystals), and five elements' mean surface energies within 21% of measurement; compounds' are untested."}, "notes": ["The surface stress is rough: in our test on one face of a metal, it went from 0.8 to 1.9 N/m with the mesh and the thickness.", "The cut leaves half of one plane on each side, and a face that ends in a whole plane can have very different values.", "The cut breaks 32.4 Mg–Au (2.83 Å), 16.2 Au–Au (3.27 Å) and 16.2 Mg–Mg (3.27 Å) bonds per nm², for the two new faces together.", "The slab is bare and stoichiometric. A learned potential (PET-OMat) chose its cut and starting positions, from which r²SCAN relaxed it. A reconstruction may have been missed, and no other thickness was tried.", "The values leave out spin–orbit coupling."], "caution": "The crystal's structure or ground state is in some doubt; see the notes after the results.", "structure": {"cell": {"a": 3.271}, "sites": [["Mg", "1a", 0, 0, 0], ["Au", "1b", 0.5, 0.5, 0.5]], "relaxed_in": "r²SCAN", "starting_structure": "a measured one from the Crystallography Open Database", "slab": {"atoms": 32, "thickness_A": 15.1, "surface_cell": {"a": 4.63, "b": 8.01, "gamma": 90.0}}}, "values": {"surface_energy_J_per_m2": 1.06, "work_function_eV": 3.94, "tensile_surface_stress_averaged_over_directions_N_per_m": 1.1, "outer_atoms_move_out_from_slab_middle_A": {"Au": -0.41}}, "ground_state": {"method": "r²SCAN", "program": "dft", "energy_above_hull_meV_per_atom": 0, "magnetic_order": "none"}, "notes_on_the_results": {"notes": ["Another cut of this face gives 1.09 J/m², as the mean of its two sides.", "The remaining notes are on the crystal's structure and ground state.", "Learned potentials relaxed some other structures of this formula and put them higher, and DFT didn't calculate them, so one may still be lower."]}, "run_times": {"this_property": ["The learned potential PET-OMat, first guess at the structure, which DFT may not use (2 atoms): 10 s on 4 vCPUs (AMD EPYC).", "The learned potential PET-OMat, screening and relaxations of candidate slabs, 3 runs (at most 112 atoms): from 17 s (1 face) to 37 s (7 faces) on 16 vCPUs (AMD EPYC), summing to 73 s.", "r²SCAN relaxation in a fixed cell, 5 runs (cell with vacuum): from 11 s (10 atoms, 144 k-points, 4 steps) to 34 s (32 atoms, 40 k-points, 4 steps) on 16 vCPUs (AMD EPYC), summing to 1.7 min.", "r²SCAN single point, 3 runs (cell with vacuum): from 17 s (14 atoms, 204 k-points) to 45 s (32 atoms, 84 k-points) on 16 vCPUs (AMD EPYC), summing to 89 s.", "r²SCAN single point, 7 runs: from 12 s (2 atoms, 5,780 k-points) to 45 s (4 atoms, 2,940 k-points) on 4 vCPUs (AMD EPYC), summing to 3.3 min.", "Together these used 84 vCPU-minutes.", "These runs were for 5 cuts of its faces together."]}}